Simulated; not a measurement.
{"formula": "C16H14Cu2I2S2", "space_group": "P-1", "property": "effective masses", "method": {"name": "r²SCAN+rVV10 without spin–orbit coupling or phonons, as the bare bands' conductivity masses, averaged over each edge's carriers at 300 K", "program": "The DFT code and BoltzTraP2 26.3.1"}, "notes": ["A carrier's mass is the harmonic mean over directions.", "The distance to the next band is the least at one k-point, among the states within 0.1 eV of the edge.", "A density-of-states mass gives the effective density of states at 300 K, and can lie under the conductivity mass where a band isn't parabolic.", "Spin–orbit coupling on its heavy atoms can change the masses markedly.", "Values are capped at 50 mₑ. A heavier mass is only rough, and the interpolation's noise can make it far too light.", "Coordinates of k are in the reciprocal axes of the conventional cell.", "The remaining notes are on the crystal's structure and ground state.", "r²SCAN binds monovalent Cu in halides too weakly against divalent Cu and the metal, by 0.3 to 0.5 eV for each Cu atom in our tests against measurement. So it makes the real CuCl, CuBr and CuI unstable, and halides with less Cu too stable.", "r²SCAN+rVV10 puts Cu's and Ag's filled d levels too high, so such a compound's gap is typically 0.6 to 1.1 eV too narrow, and can close."], "caution": "Some of these results are doubtful; see the notes after them.", "values": {"electron_mass_mₑ": 19, "electron_masses_by_direction_mₑ": {"at 4° from a": 7.8, "at 10° from [111]": 48, "at 9° from [01−1]": "over 50"}, "electron_density_of_states_mass_mₑ": 9.3, "effective_density_of_conduction_states_at_300_K_per_cm3": 7.1e+20, "conduction_bottom_at": "zone-boundary point k = (0.5, 0, 0)", "distance_to_the_next_conduction_band_eV": 0.05, "hole_mass_mₑ": 26, "hole_masses_by_direction_mₑ": {"at 16° from [1−10]": 17, "at 30° from [110]": 25, "at 16° from c": "over 50"}, "hole_density_of_states_mass_mₑ": 12, "effective_density_of_valence_states_at_300_K_per_cm3": 1e+21, "valence_top_at": "zone-boundary point k = (0.5, −0.5, 0)", "distance_to_the_next_valence_band_eV": 0.0}, "structure": {"cell": {"a": 7.207, "b": 12.158, "c": 12.431, "alpha": 116.9, "beta": 106.69, "gamma": 95.01}, "sites": [["Cu", "2i", 0.0913, 0.4863, 0.0974], ["Cu", "2i", 0.399, 0.3866, 0.9472], ["C", "2i", 0.0094, 0.5152, 0.4615], ["C", "2i", 0.0334, 0.5485, 0.3679], ["C", "2i", 0.0495, 0.1819, 0.1606], ["C", "2i", 0.0913, 0.8996, 0.6173], ["C", "2i", 0.1251, 0.3139, 0.2385], ["C", "2i", 0.1282, 0.8957, 0.5121], ["C", "2i", 0.1664, 0.102, 0.1784], ["C", "2i", 0.2058, 0.997, 0.7426], ["C", "2i", 0.2807, 0.9897, 0.5327], ["C", "2i", 0.3168, 0.3654, 0.3339], ["C", "2i", 0.357, 0.1527, 0.2743], ["C", "2i", 0.3609, 0.0896, 0.7631], ["C", "2i", 0.3984, 0.0863, 0.6575], ["C", "2i", 0.4312, 0.2843, 0.3513], ["C", "2i", 0.4491, 0.1718, 0.028], ["C", "2i", 0.4855, 0.0515, 0.011], ["H", "2i", -0.0289, 0.828, 0.6028], ["H", "2i", 0.0712, 0.3967, 0.651], ["H", "2i", 0.1012, 0.8572, 0.9119], ["H", "2i", 0.0354, 0.8224, 0.4141], ["H", "2i", 0.108, -0.0007, 0.1185], ["H", "2i", 0.1843, 0.6048, 0.3982], ["H", "2i", 0.1747, 0.9983, 0.8229], ["H", "2i", 0.2928, 0.1738, 0.0145], ["H", "2i", 0.3071, -0.0113, 0.4507], ["H", "2i", 0.378, 0.4676, 0.3933], ["H", "2i", 0.4477, 0.0904, 0.2883], ["H", "2i", 0.4185, 0.6757, 0.5763], ["H", "2i", 0.4584, 0.7487, 0.8755], ["H", "2i", 0.5183, 0.1589, 0.6735], ["S", "2i", 0.0301, 0.5909, 0.7942], ["S", "2i", 0.4788, 0.7858, 0.0806], ["I", "2i", -0.0025, 0.7012, 0.1398], ["I", "2i", 0.5052, 0.459, 0.8011]], "relaxed_in": "r²SCAN+rVV10", "starting_structure": "a measured one from the Crystallography Open Database"}, "ground_state": {"method": "r²SCAN+rVV10", "program": "dft", "energy_above_hull_meV_per_atom": 194, "magnetic_order": "none"}, "notes_on_the_results": {"notes": ["Electrons, whose edge lies at the zone-boundary point k = (0.5, 0, 0): 7.76 mₑ at 4° from a, 48.3 at 10° from [111] and 95 at 9° from [01−1], with a harmonic mean of 18.7. Their density-of-states mass, with all bands and valleys, is 9.26 mₑ. At the edge's own wavevector, the next band lies 0.13 eV higher. Among the states within 0.1 eV of the edge, that vertical distance falls to about 0.05 eV.", "Holes, whose edge lies at the zone-boundary point k = (0.5, −0.5, 0): 17.4 mₑ at 16° from [1−10], 24.9 at 30° from [110] and 54 at 16° from c, with a harmonic mean of 25.8. Their density-of-states mass, with all bands and valleys, is 11.8 mₑ. At the edge's own wavevector, the next band lies 0.07 eV lower. Among the states within 0.1 eV of the edge, that vertical distance falls to zero.", "HSE06 puts the valence top at Γ, so the holes' masses may differ from these.", "With spin–orbit coupling the valence top is at Γ, so the holes' masses may differ from these.", "The remaining notes are on the crystal's structure and ground state.", "Its volume ends 5% smaller than in the measured structure from which it began."], "on_the_method": {"known_error": "We have no test on bands as narrow as its electrons' and holes', whose masses depend strongly on the functional, and whose real carriers often hop as small polarons."}}, "run_times": {"this_property": ["r²SCAN+rVV10 single point with band energies, 5 runs (72 atoms, 12 k-points): from 14 s (bands at 1 k-point) to 1.8 min (bands at 320 k-points) on 16 vCPUs, summing to 4.8 min.", "BoltzTraP2, band interpolation and Boltzmann transport (72 atoms, 12 bands, 241 irreducible k-points): 3 s on 4 vCPUs (AMD EPYC).", "Together these used 78 vCPU-minutes."]}}